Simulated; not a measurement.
{"formula": "ScVF6", "space_group": "Fm-3m", "property": "lattice thermal conductivity", "of": {"temperature_K": 300}, "method": {"name": "harmonic phonons by finite displacements in r²SCAN+U", "program": "Our DFT code for the forces and phonopy 4.13 for the interpolation, with our own scripts for the force constants and sums", "known_error": "In our tests of r²SCAN, 11 of 136 crystals with a measured structure had an imaginary mode, and in 7 crystals whose lowest mode was at 20i to 73i cm⁻¹, VASP's lay within 9 cm⁻¹ of it."}, "notes": ["Its magnetic state has less symmetry than its space group, as has any distortion that comes with it, which can split modes, and where it makes two kinds of one named point, the softer is listed.", "The remaining notes are on the crystal's structure and ground state.", "In our tests on five chlorides and bromides, the gap in r²SCAN with a U was up to 1.5 eV too narrow. We have tested no fluoride, whose gap may be several eV too narrow.", "r²SCAN+U can choose the wrong magnetic order, or give one to a crystal that really has none."], "caution": "Some of these results are doubtful; see the notes after them.", "structure": {"cell": {"a": 7.9}, "sites": [["Sc", "4a", 0, 0, 0], ["V", "4b", 0.5, 0.5, 0.5], ["F", "24e", 0.2547, 0, 0]], "relaxed_in": "r²SCAN+U (U = 1 eV on V)", "starting_structure": "a calculated one, made by putting other elements into a structure from the Materials Project or the Crystallography Open Database and relaxing it with the learned potential PET-OMat"}, "values": {"conductivity_W_per_m_K": null}, "ground_state": {"method": "r²SCAN+U", "program": "our DFT code", "energy_above_hull_meV_per_atom": 6, "magnetic_order": "antiferromagnetic"}, "notes_on_the_results": {"notes": ["No conductivity was calculated, since the Boltzmann equation needs every phonon to be real.", "There are imaginary modes at 3 of the 6 wavevectors that were calculated. The lowest calculated mode is 36i cm⁻¹ at Γ. It has 100% of its kinetic energy on F. F moves furthest. So the crystal would distort at 0 K, unless zero-point motion prevents it. Heat can make such a structure stable, which harmonic phonons can't show.", "Its d or f orbitals are ordered, and how its modes split depends on which of their states the search found."]}, "run_times": {"this_property": ["Our DFT code, r²SCAN+U single point, 69 runs (spin-polarised): from 14 s (16 atoms, 108 k-points) to 3.6 min (32 atoms, 54 k-points) on 16 vCPUs (AMD EPYC), summing to 82 min.", "Our DFT code, PBEsol+U single point, 4 runs (16 atoms, spin-polarised): from 8 s (24 k-points, light settings) to 16 s (32 k-points) on 4 vCPUs (AMD EPYC), summing to 45 s.", "Our DFT code, PBEsol+U search for the lowest filling of the orbitals, 2 runs (16 atoms, 15 k-points, spin-polarised, light settings): 9 to 55 s each on 4 vCPUs (AMD EPYC).", "Our DFT code, PBEsol+U relaxation, 2 runs (16 atoms, spin-polarised): 21 s (192 k-points, 2 steps) and 31 s (32 k-points, 16 steps) on 16 vCPUs (AMD EPYC).", "Our DFT code, PBEsol+U single point with band energies, 2 runs (16 atoms, 192 k-points, spin-polarised): 15 s (bands at 24 k-points) and 18 s (bands at 73 k-points) on 16 vCPUs (AMD EPYC).", "Our DFT code, PBEsol+U DFPT permittivity and Born charges with their ground state (16 atoms, 64 k-points, further k-points of its own for the field's response, spin-polarised): 83 s on 16 vCPUs (AMD EPYC).", "phonopy, phonon spectrum and thermal properties from given force constants (8 atoms): 2 s on 4 vCPUs (Intel Xeon).", "phonopy, phonon density of states from given force constants (8 atoms): 2 s on 4 vCPUs (Intel Xeon).", "Together these used 23 vCPU-hours."]}}